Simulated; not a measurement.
{"formula": "Sr3V2O8", "space_group": "R-3m", "property": "surface energy and band edges", "of": {"face": "(1 0 -1 1)", "termination": "half a plane of Sr, with Sr at 0.95 Å and O at 1.10 Å beneath it as cut"}, "method": {"name": "r²SCAN on a slab", "program": "dft"}, "notes": ["The cut leaves half of one plane on each side, and a face that ends in a whole plane can have very different values.", "The slab is bare and stoichiometric. A learned potential (PET-OMat) chose its cut and starting positions, from which r²SCAN relaxed it, with its middle held.", "The remaining notes are on the crystal's structure and ground state.", "In our tests on thirteen oxides of pentavalent V, the gap in r²SCAN was from 13% narrower than the measured one to 30% wider, and more often wider."], "caution": "Some of these results are doubtful; see the notes after them.", "structure": {"cell": {"a": 5.609, "c": 20.119}, "sites": [["Sr", "3a", 0, 0, 0], ["Sr", "6c", 0, 0, 0.202], ["V", "6c", 0, 0, 0.4061], ["O", "6c", 0, 0, 0.3219], ["O", "18h", 0.1659, 0.8341, 0.5652]], "relaxed_in": "r²SCAN", "starting_structure": "a calculated one from the Open Quantum Materials Database", "slab": {"atoms": 130, "thickness_A": 23.6, "surface_cell": {"a": 7.45, "b": 10.88, "gamma": 107.2}}}, "values": {"surface_energy_J_per_m2": null, "ionisation_energy_eV": null, "electron_affinity_eV": null}, "ground_state": {"method": "r²SCAN", "program": "dft", "energy_above_hull_meV_per_atom": 0, "magnetic_order": "none"}, "notes_on_the_results": {"notes": ["More than 3.5 Å below the face, neighbouring atoms move 0.5 Å against each other as the slab relaxes, so it may no longer be a piece of this crystal. So its figures are unreliable, and none is given as a value.", "The cut breaks 23.3 Sr–O (2.60 to 2.87 Å) bonds per nm², besides 7.8 Sr–O (3.25 Å) contacts, for the two new faces together.", "The remaining notes are on the crystal's structure and ground state.", "The crystal's relaxation began in space group C2 with 13 atoms in the primitive cell, and ended within 0.03 Å of the higher symmetry of space group R-3m."], "on_the_method": {"known_error": "None applies, since it gives no value."}}, "run_times": {"this_property": ["The learned potential PET-OMat, first guess at the structure, which DFT may not use (13 atoms): 8 s on 4 vCPUs (Intel Xeon).", "The learned potential PET-OMat, screening and relaxations of candidate slabs, 3 runs (at most 128 atoms): from 2.6 min (1 face) to 6.9 min (14 faces) on 16 vCPUs, summing to 12 min.", "r²SCAN relaxation in a fixed cell, 6 runs (cell with vacuum): from 28 s (26 atoms, 9 k-points, 8 steps) to 3.7 min (130 atoms, 6 k-points, 6 steps) on 16 vCPUs (Intel Xeon), summing to 9.6 min.", "r²SCAN single point, 7 runs: from 9 s (52 atoms, 6 k-points, cell with vacuum) to 59 s (78 atoms, 8 k-points, cell with vacuum) on 16 vCPUs, summing to 3.4 min.", "r²SCAN single point, 4 runs: from 16 s (13 atoms, 4×4×4 k-mesh) to 31 s (26 atoms, 16 k-points, cell with vacuum) on 4 vCPUs (Intel Xeon), summing to 88 s.", "r²SCAN single point with band energies, 3 runs (cell with vacuum): from 52 s (39 atoms, 16 k-points, bands at 24 k-points) to 2.0 min (130 atoms, 6 k-points, bands at 17 k-points) on 16 vCPUs, summing to 4.2 min.", "r²SCAN single point with band energies, 2 runs (13 atoms, bands at 1 k-point): 11 s (30 k-points) and 11 s (45 k-points) on 4 vCPUs (Intel Xeon).", "HSE06 single point with band energies (13 atoms, 30 k-points, bands at 4 k-points): 25 s on 16 vCPUs (Intel Xeon).", "HSE06 single point, 2 runs (cell with vacuum): 51 s (26 atoms, 9 k-points) and 1.8 min (52 atoms, 6 k-points) on 16 vCPUs (Intel Xeon).", "Together these used 8.8 vCPU-hours.", "These runs were for 3 cuts of its faces together."]}}